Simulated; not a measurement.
{"formula": "Sc4SiAsTe2", "space_group": "P2/m", "property": "Bader charges", "method": {"name": "r²SCAN, with Bader's analysis of the density", "program": "our DFT code", "known_error": "In our tests on over 100 crystals, our DFT code's and VASP's mean charges of an element differed by 0.01 e in the median, and by about 0.3 e at most, in perchlorates, where our DFT code's match a calculation with all the electrons."}, "notes": ["A Bader charge is not an oxidation state: in a salt it's usually smaller, and in an alloy it also counts how the atoms share the space.", "Our own script averages the atoms' charges, and gives any maximum of the density on a bond between two like atoms of a non-metal or metalloid to those atoms.", "Electrons between the atoms, as in an electride, count as an atom's unless the density has a maximum there.", "The values leave out spin–orbit coupling."], "values": {"mean_charges_e": {"Sc": 1.61, "Si": -1.99, "As": -1.82, "Te": -1.31}, "mean_basin_volumes_Å3": {"Sc": 11.8, "Si": 31.6, "As": 31.4, "Te": 36.9}}, "structure": {"cell": {"a": 6.913, "b": 3.988, "c": 7.064, "beta": 108.96}, "sites": [["Sc", "2m", 0.2572, 0, 0.7855], ["Sc", "2n", 0.2347, 0.5, 0.2155], ["Si", "1a", 0, 0, 0], ["As", "1e", 0.5, 0.5, 0], ["Te", "1f", 0, 0.5, 0.5], ["Te", "1g", 0.5, 0, 0.5]], "relaxed_in": "r²SCAN", "starting_structure": "a calculated one from the Alexandria database"}, "ground_state": {"method": "r²SCAN", "program": "our DFT code", "energy_above_hull_meV_per_atom": 21, "magnetic_order": "none"}, "run_times": {"this_property": ["Our DFT code, r²SCAN single point with Bader charges (8 atoms, 480 k-points): 12 s on 16 vCPUs (AMD EPYC)."]}}